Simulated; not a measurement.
{"formula": "Li2Pb3Br8", "space_group": "C2/m", "property": "refractive index and optical absorption", "method": {"name": "r²SCAN with spin–orbit coupling, by independent particles, with the shift that would give HSE06's gap without the coupling, and without excitons, local fields or phonons", "program": "dft", "known_error": "In our tests it missed 15 measured gaps of compounds of Tl, Pb or Bi by 0.4 eV on average, mostly too low, and eight refractive indices were 4% too high."}, "notes": ["Each transition is smeared by 0.1 eV, which limits how well an onset is placed.", "In our tests on five halides of Tl or Pb, HSE06's gap with the coupling was 0.4 to 1.0 eV narrower than the measured one.", "The remaining notes are on the crystal's structure and ground state.", "Without spin–orbit coupling, the gap in r²SCAN+rVV10 of a halide of Tl or Pb is typically about 10% too narrow.", "With spin–orbit coupling a gap in r²SCAN+rVV10 is usually too narrow, so it needn't be nearer the real one than the gap without."], "structure": {"cell": {"a": 13.804, "b": 8.755, "c": 7.46, "beta": 111.16}, "sites": [["Li", "4i", 0.336, 0, 0.8851], ["Pb", "2a", 0, 0, 0], ["Pb", "4h", 0, 0.2645, 0.5], ["Br", "4i", 0.1323, 0, 0.7496], ["Br", "4i", 0.3656, 0, 0.2431], ["Br", "8j", 0.1297, 0.2516, 0.2511]], "relaxed_in": "r²SCAN+rVV10", "starting_structure": "a calculated one from the Alexandria database"}, "values": {"refractive_index_at_long_wavelengths": 2.1, "electronic_permittivity": 4.41, "refractive_index_at_589_nm": 2.21, "refractive_index_at_589_nm_by_polarisation": {"at 31° from a": 2.18, "along b": 2.23, "at 10° from c": 2.23}, "birefringence_at_long_wavelengths": 0.043, "birefringence_at_589_nm": 0.052, "abbe_number": 12, "onset_of_direct_absorption_at_1_per_μm_eV": 3.35, "onset_above_band_gap_eV": 0.15, "onset_of_direct_absorption_at_10_per_μm_eV": 3.73, "direct_absorption_at_589_nm_per_μm": 0, "efficiency_of_an_ideal_solar_cell_0.5_μm_thick_by_direct_absorption_percent": 2.0}, "ground_state": {"method": "r²SCAN+rVV10", "program": "dft", "energy_above_hull_meV_per_atom": 52, "magnetic_order": "none"}, "notes_on_the_results": {"notes": ["Every transition is moved up by 0.43 eV, which without the coupling would make the least direct gap 3.74 eV, as in HSE06. The coupling narrows r²SCAN's least direct gap by 0.54 eV, to 2.77 eV, which the shift makes 3.20 eV. It narrows r²SCAN's band gap by 0.54 eV, and the same change turns the 3.74 eV in HSE06 into 3.20 eV.", "The polarisations' onsets lie close together: their spread, from where one reaches 1 per μm to where all do, is 0.03 eV.", "Up to 10 eV, the mean ε₂, smoothed by 0.1 eV, has peaks of 4.9 at 4.2 eV, 6.3 at 5.3 eV, 6.3 at 6.1 eV and 2.0 at 8.6 eV.", "Sunlight (AM1.5G) offers 1.1 mA/cm² above the band gap of 3.20 eV, of which a film 500 nm thick on a mirror, with no reflection at its front, absorbs 0.8. With only the radiative loss of a perfect absorber with that gap, a film's efficiency would be 2.0%.", "Without the coupling, by the same functional and shift, absorption would reach 1 per μm at 4.05 eV, which is 0.31 eV above its band gap of 3.74 eV; the spread between polarisations would be 0.32 eV; the index at 589 nm would be 2.14; the Abbe number would be 17.2; a film's efficiency would be 0.1%."]}, "run_times": {"this_property": ["r²SCAN single point, 2 runs (13 atoms): 8 s (24 k-points) and 23 s (105 k-points) on 4 vCPUs (Intel Xeon).", "r²SCAN single point with band energies, 2 runs (13 atoms, 24 k-points): 34 s (bands at 21 k-points) and 56 s (bands at 77 k-points) on 4 vCPUs.", "HSE06 single point with band energies (13 atoms, 18 k-points, bands at 5 k-points): 11 s on 16 vCPUs (AMD EPYC 9R45).", "r²SCAN+SOC single point with band energies (13 atoms, 24 k-points, with a search for the band edges over many further k-points): 8 s on 16 vCPUs (Intel Xeon 6975P-C).", "r²SCAN+SOC single point with independent-particle optics (13 atoms, 80 k-points, 640-point k-mesh for the optics, 250 bands): 11 min on 16 vCPUs (Intel Xeon).", "r²SCAN single point with independent-particle optics (13 atoms, 80 k-points, 640-point k-mesh for the optics, 125 bands): 1.9 min on 16 vCPUs (Intel Xeon).", "r²SCAN single point with independent-particle optics (13 atoms, 48 k-points, 12-point k-mesh for the optics, 125 bands, k·p interpolation between the k-points): 70 s on 4 vCPUs (Intel Xeon).", "Together these used 3.8 vCPU-hours."]}}